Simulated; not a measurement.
{"material": "amorphous Ba₀.₆Ti₀.₄O₁.₂N₀.₁₃ on GaN", "family": "amorphous insulators on GaN and silicon carbide", "design": {"channel": "GaN", "host": "Ba", "guest": "Ti", "share": 0.4, "nitrogen": 0.1}, "what": "one periodic stack of amorphous Ba₀.₆Ti₀.₄O₁.₂N₀.₁₃ and GaN(0001), with two interfaces", "formula": "Ba26Ga120Ti17H18N126O60", "method": "Quenched from the melt with the learned potential PET-MAD, and partly relaxed in r²SCAN with the channel's inner planes held. The barriers use this stack's line-up, HSE06 edges for the channel, and dielectric-dependent PBE0 edges for the vibrating glass. The channel is two mirrored halves, whose backs are capped with hydrogen and face each other across a gap.", "check_against_measurements": {"summary": "Barriers for holes were compared with 18 photoemission values from three groups, mostly of simple oxides on GaN. A change of insulator within one group's values was 0.63 eV off, against 1.03 eV for predicting no change, but among the metal oxides alone it was hardly better than predicting no change. Barriers for electrons failed the same check (1.6 eV off, no better than no change), and oxynitrides, the interface's own dipole and the other properties are unchecked.", "properties": {"barrier for holes": {"bar": "missed, with an error in a change of 0.63 eV, where 0.5 was allowed and predicting no change gives 1.03", "least_change_taken_as_resolved": "0.65 eV"}}, "failed": {"barrier for electrons": "an error in a change of 1.63 eV, against a bar of 0.50 and 1.60 for predicting no change"}}, "known_limit": "Against 12 measured cases on GaN and SiC, ten of this method's conduction edges were within about 0.8 eV, as often high as low. MgO's was about 3 eV too low, and that of an oxide of Al and Ti 1.5 eV too high. So a change in the barrier for electrons between insulators was no better than predicting none.", "caveats": ["By our own rule, a cell is partly crystallised if its cations' strongest Bragg peak is over half a perfect crystal's. Glassy ones have 0.15 to 0.4 of it, and some lie between.", "The hybrid's gaps of these glasses can miss those of real films by about 2 eV either way. Silica's is 9.9 eV against a measured 8.9 (Afanas'ev and Stesmans, 2000), and MgO's barriers on GaN are 2.3 eV for holes and 0.1 for electrons, against a measured 1.2 and 2.8 (Supardan and colleagues, 2019)."], "quench_ps": 13.8, "partly_crystallised": false, "strongest_bragg_peak_of_the_cations": 0.216, "barriers_ev": {"electrons": 1.316, "holes": 0.416}, "r2scan_gap_at_one_k_point_ev": 1.892, "largest_force_left_ev_angstrom": 0.187, "structure_from_learned_potential": {"lattice_angstrom": [[9.567, 5.524, 0.0], [-9.567, 5.524, 0.0], [0.0, 0.0, 51.776]], "sites_fractional": [["Ga", 0.9985, 0.5031, 0.5397], ["Ga", 0.1653, 0.8335, 0.5411], ["Ga", 0.004, 0.9996, 0.5426], ["Ga", 0.1688, 0.3373, 0.5431], ["Ga", 0.3325, 0.6704, 0.5427], ["Ga", 0.332, 0.1705, 0.5316], ["Ga", 0.4961, 0.5042, 0.5433], ["Ga", 0.6669, 0.8372, 0.5415], ["Ga", 0.5, 0.003, 0.5414], ["Ga", 0.6662, 0.3352, 0.544], ["Ga", 0.8326, 0.6682, 0.5428], ["Ga", 0.835, 0.1703, 0.5419], ["N", 0.1673, 0.6698, 0.5284], ["N", 0.3329, 0.0017, 0.5289], ["N", 0.1636, 0.1696, 0.5288], ["N", 0.3313, 0.5025, 0.5293], ["N", 0.499, 0.836, 0.5293], ["N", 0.5004, 0.3391, 0.5293], ["N", 0.6655, 0.6683, 0.5305], ["N", 0.8385, 0.0033, 0.53], ["N", 0.6676, 0.1701, 0.5295], ["N", 0.8286, 0.5011, 0.5295], ["N", 0.9988, 0.833, 0.5291], ["N", 0.0016, 0.3351, 0.53], ["Ga", 0.1674, 0.6668, 0.4914], ["Ga", 0.3334, 0.997, 0.4905], ["Ga", 0.1627, 0.167, 0.4906], ["Ga", 0.3331, 0.5004, 0.4921], ["Ga", 0.4995, 0.8328, 0.4918], ["Ga", 0.5042, 0.338, 0.491], ["Ga", 0.6668, 0.6669, 0.4923], ["Ga", 0.8339, 0.0003, 0.4921], ["Ga", 0.6672, 0.1676, 0.492], ["Ga", 0.8325, 0.5005, 0.492], ["Ga", 0.9993, 0.8328, 0.4918], ["Ga", 0.0003, 0.3334, 0.4919], ["N", 0.0, 0.5, 0.4794], ["N", 0.1667, 0.8333, 0.4794], ["N", 0.0, 0.0, 0.4794], ["N", 0.1667, 0.3333, 0.4794], ["N", 0.3333, 0.6667, 0.4794], ["N", 0.3333, 0.1667, 0.4794], ["N", 0.5, 0.5, 0.4794], ["N", 0.6667, 0.8333, 0.4794], ["N", 0.5, 0.0, 0.4794], ["N", 0.6667, 0.3333, 0.4794], ["N", 0.8333, 0.6667, 0.4794], ["N", 0.8333, 0.1667, 0.4794], ["Ga", 0.0, 0.5, 0.4416], ["Ga", 0.1667, 0.8333, 0.4416], ["Ga", 0.0, 0.0, 0.4416], ["Ga", 0.1667, 0.3333, 0.4416], ["Ga", 0.3333, 0.6667, 0.4416], ["Ga", 0.3333, 0.1667, 0.4416], ["Ga", 0.5, 0.5, 0.4416], ["Ga", 0.6667, 0.8333, 0.4416], ["Ga", 0.5, 0.0, 0.4416], ["Ga", 0.6667, 0.3333, 0.4416], ["Ga", 0.8333, 0.6667, 0.4416], ["Ga", 0.8333, 0.1667, 0.4416], ["N", 0.1667, 0.6667, 0.4292], ["N", 0.3333, 1.0, 0.4292], ["N", 0.1667, 0.1667, 0.4292], ["N", 0.3333, 0.5, 0.4292], ["N", 0.5, 0.8333, 0.4292], ["N", 0.5, 0.3333, 0.4292], ["N", 0.6667, 0.6667, 0.4292], ["N", 0.8333, 1.0, 0.4292], ["N", 0.6667, 0.1667, 0.4292], ["N", 0.8333, 0.5, 0.4292], ["N", 0.0, 0.8333, 0.4292], ["N", 1.0, 0.3333, 0.4292], ["Ga", 0.1667, 0.6667, 0.3914], ["Ga", 0.3333, 1.0, 0.3914], ["Ga", 0.1667, 0.1667, 0.3914], ["Ga", 0.3333, 0.5, 0.3914], ["Ga", 0.5, 0.8333, 0.3914], ["Ga", 0.5, 0.3333, 0.3914], ["Ga", 0.6667, 0.6667, 0.3914], ["Ga", 0.8333, 1.0, 0.3914], ["Ga", 0.6667, 0.1667, 0.3914], ["Ga", 0.8333, 0.5, 0.3914], ["Ga", 0.0, 0.8333, 0.3914], ["Ga", 1.0, 0.3333, 0.3914], ["N", 0.0, 0.5, 0.3791], ["N", 0.1667, 0.8333, 0.3791], ["N", 0.0, 0.0, 0.3791], ["N", 0.1667, 0.3333, 0.3791], ["N", 0.3333, 0.6667, 0.3791], ["N", 0.3333, 0.1667, 0.3791], ["N", 0.5, 0.5, 0.3791], ["N", 0.6667, 0.8333, 0.3791], ["N", 0.5, 0.0, 0.3791], ["N", 0.6667, 0.3333, 0.3791], ["N", 0.8333, 0.6667, 0.3791], ["N", 0.8333, 0.1667, 0.3791], ["Ga", 0.0, 0.5, 0.3413], ["Ga", 0.1667, 0.8333, 0.3413], ["Ga", 0.0, 0.0, 0.3413], ["Ga", 0.1667, 0.3333, 0.3413], ["Ga", 0.3333, 0.6667, 0.3413], ["Ga", 0.3333, 0.1667, 0.3413], ["Ga", 0.5, 0.5, 0.3413], ["Ga", 0.6667, 0.8333, 0.3413], ["Ga", 0.5, 0.0, 0.3413], ["Ga", 0.6667, 0.3333, 0.3413], ["Ga", 0.8333, 0.6667, 0.3413], ["Ga", 0.8333, 0.1667, 0.3413], ["N", 0.1667, 0.6667, 0.3289], ["N", 0.3333, 1.0, 0.3289], ["N", 0.1667, 0.1667, 0.3289], ["N", 0.3333, 0.5, 0.3289], ["N", 0.5, 0.8333, 0.3289], ["N", 0.5, 0.3333, 0.3289], ["N", 0.6667, 0.6667, 0.3289], ["N", 0.8333, 1.0, 0.3289], ["N", 0.6667, 0.1667, 0.3289], ["N", 0.8333, 0.5, 0.3289], ["N", 0.0, 0.8333, 0.3289], ["N", 1.0, 0.3333, 0.3289], ["H", 0.3333, 1.0, 0.3092], ["H", 0.1667, 0.1667, 0.3092], ["H", 0.3333, 0.5, 0.3092], ["H", 0.5, 0.8333, 0.3092], ["H", 0.6667, 0.6667, 0.3092], ["H", 0.6667, 0.1667, 0.3092], ["H", 0.8333, 0.5, 0.3092], ["H", 0.0, 0.8333, 0.3092], ["H", 1.0, 0.3333, 0.3092], ["Ga", 0.9998, 0.497, 0.0008], ["Ga", 0.1697, 0.8346, 0.9993], ["Ga", 0.001, 0.0193, 0.0025], ["Ga", 0.1507, 0.3122, 1.0], ["Ga", 0.3344, 0.666, 0.9987], ["Ga", 0.3329, 0.1651, 0.9972], ["Ga", 0.4973, 0.4952, 0.9986], ["Ga", 0.6669, 0.8325, 0.0006], ["Ga", 0.5127, 0.0193, 0.0009], ["Ga", 0.6568, 0.3088, 0.9995], ["Ga", 0.8346, 0.6652, 0.0003], ["Ga", 0.8546, 0.1632, 0.0011], ["N", 0.1672, 0.6677, 0.012], ["N", 0.3351, 0.001, 0.0113], ["N", 0.1772, 0.167, 0.0147], ["N", 0.3267, 0.4926, 0.0098], ["N", 0.4992, 0.8376, 0.0105], ["N", 0.4999, 0.3298, 0.0108], ["N", 0.6638, 0.662, 0.0122], ["N", 0.8265, 0.9896, 0.0153], ["N", 0.6876, 0.1662, 0.0146], ["N", 0.827, 0.4914, 0.0103], ["N", 0.0026, 0.8402, 0.0105], ["N", 0.0039, 0.3387, 0.0144], ["Ga", 0.1671, 0.6669, 0.0499], ["Ga", 0.333, 0.0007, 0.0496], ["Ga", 0.169, 0.1673, 0.0512], ["Ga", 0.332, 0.4984, 0.049], ["Ga", 0.5001, 0.8343, 0.0495], ["Ga", 0.4993, 0.3327, 0.0493], ["Ga", 0.6662, 0.666, 0.0499], ["Ga", 0.832, 0.9989, 0.0517], ["Ga", 0.6699, 0.167, 0.0511], ["Ga", 0.832, 0.498, 0.0494], ["Ga", 0.0008, 0.8349, 0.0495], ["Ga", 0.0003, 0.3339, 0.0511], ["N", 0.0, 0.5, 0.0625], ["N", 0.1667, 0.8333, 0.0625], ["N", 0.0, 0.0, 0.0625], ["N", 0.1667, 0.3333, 0.0625], ["N", 0.3333, 0.6667, 0.0625], ["N", 0.3333, 0.1667, 0.0625], ["N", 0.5, 0.5, 0.0625], ["N", 0.6667, 0.8333, 0.0625], ["N", 0.5, 0.0, 0.0625], ["N", 0.6667, 0.3333, 0.0625], ["N", 0.8333, 0.6667, 0.0625], ["N", 0.8333, 0.1667, 0.0625], ["Ga", 0.0, 0.5, 0.1003], ["Ga", 0.1667, 0.8333, 0.1003], ["Ga", 0.0, 0.0, 0.1003], ["Ga", 0.1667, 0.3333, 0.1003], ["Ga", 0.3333, 0.6667, 0.1003], ["Ga", 0.3333, 0.1667, 0.1003], ["Ga", 0.5, 0.5, 0.1003], ["Ga", 0.6667, 0.8333, 0.1003], ["Ga", 0.5, 0.0, 0.1003], ["Ga", 0.6667, 0.3333, 0.1003], ["Ga", 0.8333, 0.6667, 0.1003], ["Ga", 0.8333, 0.1667, 0.1003], ["N", 0.1667, 0.6667, 0.1127], ["N", 0.3333, 1.0, 0.1127], ["N", 0.1667, 0.1667, 0.1127], ["N", 0.3333, 0.5, 0.1127], ["N", 0.5, 0.8333, 0.1127], ["N", 0.5, 0.3333, 0.1127], ["N", 0.6667, 0.6667, 0.1127], ["N", 0.8333, 1.0, 0.1127], ["N", 0.6667, 0.1667, 0.1127], ["N", 0.8333, 0.5, 0.1127], ["N", 0.0, 0.8333, 0.1127], ["N", 1.0, 0.3333, 0.1127], ["Ga", 0.1667, 0.6667, 0.1505], ["Ga", 0.3333, 1.0, 0.1505], ["Ga", 0.1667, 0.1667, 0.1505], ["Ga", 0.3333, 0.5, 0.1505], ["Ga", 0.5, 0.8333, 0.1505], ["Ga", 0.5, 0.3333, 0.1505], ["Ga", 0.6667, 0.6667, 0.1505], ["Ga", 0.8333, 1.0, 0.1505], ["Ga", 0.6667, 0.1667, 0.1505], ["Ga", 0.8333, 0.5, 0.1505], ["Ga", 0.0, 0.8333, 0.1505], ["Ga", 1.0, 0.3333, 0.1505], ["N", 0.0, 0.5, 0.1628], ["N", 0.1667, 0.8333, 0.1628], ["N", 0.0, 0.0, 0.1628], ["N", 0.1667, 0.3333, 0.1628], ["N", 0.3333, 0.6667, 0.1628], ["N", 0.3333, 0.1667, 0.1628], ["N", 0.5, 0.5, 0.1628], ["N", 0.6667, 0.8333, 0.1628], ["N", 0.5, 0.0, 0.1628], ["N", 0.6667, 0.3333, 0.1628], ["N", 0.8333, 0.6667, 0.1628], ["N", 0.8333, 0.1667, 0.1628], ["Ga", 0.0, 0.5, 0.2006], ["Ga", 0.1667, 0.8333, 0.2006], ["Ga", 0.0, 0.0, 0.2006], ["Ga", 0.1667, 0.3333, 0.2006], ["Ga", 0.3333, 0.6667, 0.2006], ["Ga", 0.3333, 0.1667, 0.2006], ["Ga", 0.5, 0.5, 0.2006], ["Ga", 0.6667, 0.8333, 0.2006], ["Ga", 0.5, 0.0, 0.2006], ["Ga", 0.6667, 0.3333, 0.2006], ["Ga", 0.8333, 0.6667, 0.2006], ["Ga", 0.8333, 0.1667, 0.2006], ["N", 0.1667, 0.6667, 0.213], ["N", 0.3333, 1.0, 0.213], ["N", 0.1667, 0.1667, 0.213], ["N", 0.3333, 0.5, 0.213], ["N", 0.5, 0.8333, 0.213], ["N", 0.5, 0.3333, 0.213], ["N", 0.6667, 0.6667, 0.213], ["N", 0.8333, 1.0, 0.213], ["N", 0.6667, 0.1667, 0.213], ["N", 0.8333, 0.5, 0.213], ["N", 0.0, 0.8333, 0.213], ["N", 1.0, 0.3333, 0.213], ["H", 0.3333, 1.0, 0.2327], ["H", 0.1667, 0.1667, 0.2327], ["H", 0.3333, 0.5, 0.2327], ["H", 0.5, 0.8333, 0.2327], ["H", 0.6667, 0.6667, 0.2327], ["H", 0.6667, 0.1667, 0.2327], ["H", 0.8333, 0.5, 0.2327], ["H", 0.0, 0.8333, 0.2327], ["H", 1.0, 0.3333, 0.2327], ["Ti", 0.6578, 0.015, 0.5901], ["Ba", 0.7501, 0.0439, 0.7715], ["Ti", 0.7842, 0.1127, 0.885], ["O", 0.6859, 0.8325, 0.9649], ["Ti", 0.6135, 0.0739, 0.7148], ["O", 0.6679, 0.8677, 0.5766], ["Ba", 0.0644, 0.5089, 0.7741], ["O", 0.6484, 0.2099, 0.6919], ["O", 0.7133, 0.6432, 0.8288], ["O", 0.8406, 0.7265, 0.7192], ["Ba", 0.1735, 0.1769, 0.8669], ["O", 0.0252, 0.4952, 0.965], ["N", 0.3107, 0.6607, 0.5787], ["Ba", 0.9494, 0.3386, 0.6984], ["O", 0.6084, 0.9681, 0.8857], ["Ti", 0.325, 0.2233, 0.9283], ["O", 0.0453, 0.7045, 0.6165], ["O", 0.5743, 0.4875, 0.7728], ["O", 0.3082, 0.4774, 0.7642], ["Ba", 0.328, 0.9159, 0.7569], ["Ti", 0.0025, 0.8275, 0.5957], ["O", 0.4234, 0.1831, 0.636], ["Ti", 0.531, 0.5595, 0.8364], ["Ba", 0.1964, 0.2307, 0.7918], ["Ba", 0.8015, 0.4274, 0.6157], ["N", 0.2675, 0.7145, 0.6641], ["O", 0.6864, 0.6923, 0.919], ["Ba", 0.4191, 0.6093, 0.9135], ["O", 0.9491, 0.8857, 0.6237], ["O", 0.4895, 0.2513, 0.9164], ["O", 0.5033, 0.0162, 0.5774], ["O", 0.2032, 0.0676, 0.9113], ["O", 0.6392, 0.3322, 0.5781], ["Ti", 0.6791, 0.6729, 0.9528], ["N", 0.4532, 0.9045, 0.7062], ["O", 0.149, 0.0002, 0.8282], ["O", 0.922, 0.0705, 0.8888], ["O", 0.1375, 0.5026, 0.6145], ["Ba", 0.5967, 0.7506, 0.7118], ["O", 0.8384, 0.6787, 0.9644], ["O", 0.9797, 0.0336, 0.7692], ["O", 0.7908, 0.2225, 0.9113], ["O", 0.4575, 0.3719, 0.8391], ["Ba", 0.0245, 0.2976, 0.9349], ["Ba", 0.614, 0.3157, 0.8029], ["O", 0.9025, 0.5017, 0.7318], ["Ba", 0.0251, 0.9324, 0.9446], ["O", 0.9814, 0.4867, 0.659], ["Ba", 0.6524, 0.698, 0.6137], ["Ba", 0.3894, 0.1808, 0.5918], ["Ti", 0.2721, 0.7457, 0.6987], ["O", 0.3865, 0.5275, 0.6261], ["O", 0.8247, 0.1634, 0.578], ["Ti", 0.2815, 0.4523, 0.7274], ["Ti", 0.3143, 0.0107, 0.8175], ["O", 0.7653, 0.0411, 0.7171], ["Ba", 0.0043, 0.4982, 0.8752], ["Ba", 0.5305, 0.0551, 0.9306], ["N", 0.2453, 0.5924, 0.719], ["Ba", 0.4753, 0.0041, 0.6533], ["O", 0.04, 0.7461, 0.7634], ["Ba", 0.9977, 0.1458, 0.6114], ["Ba", 0.9569, 0.7114, 0.6619], ["O", 0.3597, 0.1176, 0.7881], ["Ba", 0.6112, 0.3139, 0.8738], ["Ti", 0.8881, 0.2095, 0.8261], ["O", 0.1228, 0.2857, 0.7262], ["O", 0.5858, 0.1354, 0.746], ["Ti", 0.9736, 0.6894, 0.731], ["O", 0.0754, 0.2744, 0.8309], ["O", 0.4714, 0.5094, 0.5782], ["O", 0.3074, 0.8527, 0.8058], ["O", 0.9932, 0.5231, 0.5747], ["O", 0.2807, 0.1602, 0.9626], ["N", 0.9983, 0.1576, 0.9762], ["Ba", 0.9968, 0.025, 0.7237], ["O", 0.8146, 0.2403, 0.8575], ["O", 0.271, 0.345, 0.9149], ["Ti", 0.1649, 0.6561, 0.9505], ["O", 0.1843, 0.3278, 0.5789], ["O", 0.1659, 0.8298, 0.5767], ["O", 0.1665, 0.6169, 0.917], ["O", 0.4552, 0.6186, 0.81], ["Ti", 0.1409, 0.6472, 0.5927], ["Ti", 0.1593, 0.5263, 0.6509], ["N", 0.8626, 0.2967, 0.7982], ["O", 0.6748, 0.0127, 0.6238], ["O", 0.5148, 0.5189, 0.9627], ["O", 0.049, 0.0012, 0.5772], ["O", 0.4704, 0.0958, 0.8372], ["O", 0.5585, 0.1592, 0.9738], ["O", 0.8331, 0.5503, 0.8742], ["O", 0.1597, 0.3809, 0.6661], ["O", 0.3282, 0.6736, 0.9622], ["O", 0.8444, 0.6995, 0.5787], ["Ba", 0.6278, 0.3944, 0.7281], ["O", 0.4431, 0.4709, 0.7123], ["Ti", 0.3112, 0.5055, 0.5945], ["Ba", 0.9225, 0.8344, 0.7998], ["Ba", 0.8009, 0.759, 0.8756], ["O", 0.5213, 0.6462, 0.8653], ["O", 0.7046, 0.5551, 0.6465], ["O", 0.1665, 0.8164, 0.9625], ["Ti", 0.4912, 0.5914, 0.7764], ["Ba", 0.5238, 0.8769, 0.8383], ["Ba", 0.4399, 0.3909, 0.6598], ["O", 0.7817, 0.0173, 0.8201], ["O", 0.1281, 0.7904, 0.7094], ["O", 0.583, 0.7575, 0.7605]]}, "structure_after_r2scan": {"lattice_angstrom": [[9.567, 5.524, 0.0], [-9.567, 5.524, 0.0], [0.0, 0.0, 51.776]], "sites_fractional": [["Ga", 0.9971, 0.5009, 0.5399], ["Ga", 0.1642, 0.8308, 0.5418], ["Ga", 0.0038, 0.9971, 0.5436], ["Ga", 0.1672, 0.3344, 0.543], ["Ga", 0.3313, 0.6677, 0.5434], ["Ga", 0.3319, 0.1694, 0.5329], ["Ga", 0.4952, 0.5027, 0.543], ["Ga", 0.6665, 0.8349, 0.542], ["Ga", 0.5006, 0.0004, 0.5418], ["Ga", 0.6625, 0.3318, 0.5442], ["Ga", 0.8318, 0.666, 0.5431], ["Ga", 0.8336, 0.1679, 0.5428], ["N", 0.1664, 0.668, 0.5286], ["N", 0.3327, 0.0001, 0.5295], ["N", 0.1627, 0.1665, 0.529], ["N", 0.3297, 0.5004, 0.5293], ["N", 0.4987, 0.8334, 0.5296], ["N", 0.4993, 0.338, 0.5291], ["N", 0.6655, 0.6671, 0.5305], ["N", 0.8381, 0.0017, 0.5306], ["N", 0.6671, 0.1678, 0.5297], ["N", 0.8268, 0.4985, 0.5297], ["N", 0.9985, 0.8311, 0.5294], ["N", 0.9998, 0.3326, 0.5302], ["Ga", 0.1674, 0.6668, 0.4917], ["Ga", 0.3334, 0.9971, 0.491], ["Ga", 0.1629, 0.1667, 0.491], ["Ga", 0.3328, 0.5004, 0.4922], ["Ga", 0.4995, 0.8324, 0.4921], ["Ga", 0.5034, 0.3374, 0.4912], ["Ga", 0.6669, 0.667, 0.4925], ["Ga", 0.834, 0.0003, 0.4926], ["Ga", 0.6673, 0.1674, 0.4923], ["Ga", 0.832, 0.5002, 0.4922], ["Ga", 0.9993, 0.8327, 0.4921], ["Ga", 0.9999, 0.3329, 0.4922], ["N", 0.0, 0.5, 0.4794], ["N", 0.1667, 0.8333, 0.4794], ["N", 0.0, 0.0, 0.4794], ["N", 0.1667, 0.3333, 0.4794], ["N", 0.3333, 0.6667, 0.4794], ["N", 0.3333, 0.1667, 0.4794], ["N", 0.5, 0.5, 0.4794], ["N", 0.6667, 0.8333, 0.4794], ["N", 0.5, 0.0, 0.4794], ["N", 0.6667, 0.3333, 0.4794], ["N", 0.8333, 0.6667, 0.4794], ["N", 0.8333, 0.1667, 0.4794], ["Ga", 0.0, 0.5, 0.4416], ["Ga", 0.1667, 0.8333, 0.4416], ["Ga", 0.0, 0.0, 0.4416], ["Ga", 0.1667, 0.3333, 0.4416], ["Ga", 0.3333, 0.6667, 0.4416], ["Ga", 0.3333, 0.1667, 0.4416], ["Ga", 0.5, 0.5, 0.4416], ["Ga", 0.6667, 0.8333, 0.4416], ["Ga", 0.5, 0.0, 0.4416], ["Ga", 0.6667, 0.3333, 0.4416], ["Ga", 0.8333, 0.6667, 0.4416], ["Ga", 0.8333, 0.1667, 0.4416], ["N", 0.1667, 0.6667, 0.4292], ["N", 0.3333, 1.0, 0.4292], ["N", 0.1667, 0.1667, 0.4292], ["N", 0.3333, 0.5, 0.4292], ["N", 0.5, 0.8333, 0.4292], ["N", 0.5, 0.3333, 0.4292], ["N", 0.6667, 0.6667, 0.4292], ["N", 0.8333, 1.0, 0.4292], ["N", 0.6667, 0.1667, 0.4292], ["N", 0.8333, 0.5, 0.4292], ["N", 0.0, 0.8333, 0.4292], ["N", 1.0, 0.3333, 0.4292], ["Ga", 0.1667, 0.6667, 0.3914], ["Ga", 0.3333, 1.0, 0.3914], ["Ga", 0.1667, 0.1667, 0.3914], ["Ga", 0.3333, 0.5, 0.3914], ["Ga", 0.5, 0.8333, 0.3914], ["Ga", 0.5, 0.3333, 0.3914], ["Ga", 0.6667, 0.6667, 0.3914], ["Ga", 0.8333, 1.0, 0.3914], ["Ga", 0.6667, 0.1667, 0.3914], ["Ga", 0.8333, 0.5, 0.3914], ["Ga", 0.0, 0.8333, 0.3914], ["Ga", 1.0, 0.3333, 0.3914], ["N", 0.0, 0.5, 0.3791], ["N", 0.1667, 0.8333, 0.3791], ["N", 0.0, 0.0, 0.3791], ["N", 0.1667, 0.3333, 0.3791], ["N", 0.3333, 0.6667, 0.3791], ["N", 0.3333, 0.1667, 0.3791], ["N", 0.5, 0.5, 0.3791], ["N", 0.6667, 0.8333, 0.3791], ["N", 0.5, 0.0, 0.3791], ["N", 0.6667, 0.3333, 0.3791], ["N", 0.8333, 0.6667, 0.3791], ["N", 0.8333, 0.1667, 0.3791], ["Ga", 0.0, 0.5, 0.3413], ["Ga", 0.1667, 0.8333, 0.3413], ["Ga", 0.0, 0.0, 0.3413], ["Ga", 0.1667, 0.3333, 0.3413], ["Ga", 0.3333, 0.6667, 0.3413], ["Ga", 0.3333, 0.1667, 0.3413], ["Ga", 0.5, 0.5, 0.3413], ["Ga", 0.6667, 0.8333, 0.3413], ["Ga", 0.5, 0.0, 0.3413], ["Ga", 0.6667, 0.3333, 0.3413], ["Ga", 0.8333, 0.6667, 0.3413], ["Ga", 0.8333, 0.1667, 0.3413], ["N", 0.1667, 0.6667, 0.3289], ["N", 0.3333, 1.0, 0.3289], ["N", 0.1667, 0.1667, 0.3289], ["N", 0.3333, 0.5, 0.3289], ["N", 0.5, 0.8333, 0.3289], ["N", 0.5, 0.3333, 0.3289], ["N", 0.6667, 0.6667, 0.3289], ["N", 0.8333, 1.0, 0.3289], ["N", 0.6667, 0.1667, 0.3289], ["N", 0.8333, 0.5, 0.3289], ["N", 0.0, 0.8333, 0.3289], ["N", 1.0, 0.3333, 0.3289], ["H", 0.3333, 1.0, 0.3092], ["H", 0.1667, 0.1667, 0.3092], ["H", 0.3333, 0.5, 0.3092], ["H", 0.5, 0.8333, 0.3092], ["H", 0.6667, 0.6667, 0.3092], ["H", 0.6667, 0.1667, 0.3092], ["H", 0.8333, 0.5, 0.3092], ["H", 0.0, 0.8333, 0.3092], ["H", 1.0, 0.3333, 0.3092], ["Ga", 0.9993, 0.4974, 0.0007], ["Ga", 0.1701, 0.8354, 0.9993], ["Ga", 0.0008, 0.0198, 0.0017], ["Ga", 0.1496, 0.3119, 0.9992], ["Ga", 0.3333, 0.6652, 0.9989], ["Ga", 0.332, 0.165, 0.9979], ["Ga", 0.4978, 0.4956, 0.9985], ["Ga", 0.6676, 0.8319, 0.0002], ["Ga", 0.5128, 0.0181, 0.0002], ["Ga", 0.6558, 0.3075, 0.9989], ["Ga", 0.8348, 0.6651, 0.0001], ["Ga", 0.8541, 0.1634, 0.0008], ["N", 0.1668, 0.6679, 0.012], ["N", 0.3359, 0.001, 0.0115], ["N", 0.1755, 0.1673, 0.0148], ["N", 0.327, 0.4925, 0.0098], ["N", 0.4996, 0.8369, 0.0103], ["N", 0.5003, 0.3297, 0.0108], ["N", 0.6644, 0.6619, 0.0122], ["N", 0.8267, 0.9899, 0.0151], ["N", 0.6867, 0.1659, 0.0144], ["N", 0.8267, 0.4912, 0.0103], ["N", 0.0029, 0.8407, 0.0103], ["N", 0.0038, 0.3391, 0.0142], ["Ga", 0.1669, 0.6669, 0.0498], ["Ga", 0.3332, 0.0006, 0.0496], ["Ga", 0.1685, 0.1674, 0.0511], ["Ga", 0.3316, 0.4979, 0.0488], ["Ga", 0.5002, 0.8345, 0.0492], ["Ga", 0.4995, 0.3328, 0.0492], ["Ga", 0.6662, 0.6661, 0.0498], ["Ga", 0.832, 0.999, 0.0514], ["Ga", 0.67, 0.167, 0.0509], ["Ga", 0.8317, 0.4977, 0.0492], ["Ga", 0.0008, 0.8353, 0.0493], ["Ga", 0.0004, 0.334, 0.0509], ["N", 0.0, 0.5, 0.0625], ["N", 0.1667, 0.8333, 0.0625], ["N", 0.0, 0.0, 0.0625], ["N", 0.1667, 0.3333, 0.0625], ["N", 0.3333, 0.6667, 0.0625], ["N", 0.3333, 0.1667, 0.0625], ["N", 0.5, 0.5, 0.0625], ["N", 0.6667, 0.8333, 0.0625], ["N", 0.5, 0.0, 0.0625], ["N", 0.6667, 0.3333, 0.0625], ["N", 0.8333, 0.6667, 0.0625], ["N", 0.8333, 0.1667, 0.0625], ["Ga", 0.0, 0.5, 0.1003], ["Ga", 0.1667, 0.8333, 0.1003], ["Ga", 0.0, 0.0, 0.1003], ["Ga", 0.1667, 0.3333, 0.1003], ["Ga", 0.3333, 0.6667, 0.1003], ["Ga", 0.3333, 0.1667, 0.1003], ["Ga", 0.5, 0.5, 0.1003], ["Ga", 0.6667, 0.8333, 0.1003], ["Ga", 0.5, 0.0, 0.1003], ["Ga", 0.6667, 0.3333, 0.1003], ["Ga", 0.8333, 0.6667, 0.1003], ["Ga", 0.8333, 0.1667, 0.1003], ["N", 0.1667, 0.6667, 0.1127], ["N", 0.3333, 1.0, 0.1127], ["N", 0.1667, 0.1667, 0.1127], ["N", 0.3333, 0.5, 0.1127], ["N", 0.5, 0.8333, 0.1127], ["N", 0.5, 0.3333, 0.1127], ["N", 0.6667, 0.6667, 0.1127], ["N", 0.8333, 1.0, 0.1127], ["N", 0.6667, 0.1667, 0.1127], ["N", 0.8333, 0.5, 0.1127], ["N", 0.0, 0.8333, 0.1127], ["N", 1.0, 0.3333, 0.1127], ["Ga", 0.1667, 0.6667, 0.1505], ["Ga", 0.3333, 1.0, 0.1505], ["Ga", 0.1667, 0.1667, 0.1505], ["Ga", 0.3333, 0.5, 0.1505], ["Ga", 0.5, 0.8333, 0.1505], ["Ga", 0.5, 0.3333, 0.1505], ["Ga", 0.6667, 0.6667, 0.1505], ["Ga", 0.8333, 1.0, 0.1505], ["Ga", 0.6667, 0.1667, 0.1505], ["Ga", 0.8333, 0.5, 0.1505], ["Ga", 0.0, 0.8333, 0.1505], ["Ga", 1.0, 0.3333, 0.1505], ["N", 0.0, 0.5, 0.1628], ["N", 0.1667, 0.8333, 0.1628], ["N", 0.0, 0.0, 0.1628], ["N", 0.1667, 0.3333, 0.1628], ["N", 0.3333, 0.6667, 0.1628], ["N", 0.3333, 0.1667, 0.1628], ["N", 0.5, 0.5, 0.1628], ["N", 0.6667, 0.8333, 0.1628], ["N", 0.5, 0.0, 0.1628], ["N", 0.6667, 0.3333, 0.1628], ["N", 0.8333, 0.6667, 0.1628], ["N", 0.8333, 0.1667, 0.1628], ["Ga", 0.0, 0.5, 0.2006], ["Ga", 0.1667, 0.8333, 0.2006], ["Ga", 0.0, 0.0, 0.2006], ["Ga", 0.1667, 0.3333, 0.2006], ["Ga", 0.3333, 0.6667, 0.2006], ["Ga", 0.3333, 0.1667, 0.2006], ["Ga", 0.5, 0.5, 0.2006], ["Ga", 0.6667, 0.8333, 0.2006], ["Ga", 0.5, 0.0, 0.2006], ["Ga", 0.6667, 0.3333, 0.2006], ["Ga", 0.8333, 0.6667, 0.2006], ["Ga", 0.8333, 0.1667, 0.2006], ["N", 0.1667, 0.6667, 0.213], ["N", 0.3333, 1.0, 0.213], ["N", 0.1667, 0.1667, 0.213], ["N", 0.3333, 0.5, 0.213], ["N", 0.5, 0.8333, 0.213], ["N", 0.5, 0.3333, 0.213], ["N", 0.6667, 0.6667, 0.213], ["N", 0.8333, 1.0, 0.213], ["N", 0.6667, 0.1667, 0.213], ["N", 0.8333, 0.5, 0.213], ["N", 0.0, 0.8333, 0.213], ["N", 1.0, 0.3333, 0.213], ["H", 0.3333, 1.0, 0.2327], ["H", 0.1667, 0.1667, 0.2327], ["H", 0.3333, 0.5, 0.2327], ["H", 0.5, 0.8333, 0.2327], ["H", 0.6667, 0.6667, 0.2327], ["H", 0.6667, 0.1667, 0.2327], ["H", 0.8333, 0.5, 0.2327], ["H", 0.0, 0.8333, 0.2327], ["H", 1.0, 0.3333, 0.2327], ["Ti", 0.6565, 0.0053, 0.5912], ["Ba", 0.7083, 0.9787, 0.7786], ["Ti", 0.7612, 0.1191, 0.8862], ["O", 0.6899, 0.8299, 0.9648], ["Ti", 0.5814, 0.0109, 0.7201], ["O", 0.667, 0.859, 0.5773], ["Ba", 0.0233, 0.4371, 0.7739], ["O", 0.6233, 0.1497, 0.6971], ["O", 0.6954, 0.6101, 0.8352], ["O", 0.8098, 0.668, 0.7216], ["Ba", 0.1747, 0.1807, 0.8685], ["O", 0.022, 0.4979, 0.9647], ["N", 0.3067, 0.6534, 0.5794], ["Ba", 0.9194, 0.2849, 0.6971], ["O", 0.5935, 0.9607, 0.8881], ["Ti", 0.3214, 0.2365, 0.9302], ["O", 0.0421, 0.6959, 0.6172], ["O", 0.5454, 0.4312, 0.7792], ["O", 0.2751, 0.414, 0.7673], ["Ba", 0.2903, 0.849, 0.7619], ["Ti", 0.9977, 0.8196, 0.5966], ["O", 0.4032, 0.1457, 0.6384], ["Ti", 0.5124, 0.5329, 0.8415], ["Ba", 0.1422, 0.1641, 0.794], ["Ba", 0.7979, 0.4138, 0.6137], ["N", 0.2524, 0.667, 0.6661], ["O", 0.6898, 0.6884, 0.9183], ["Ba", 0.4156, 0.6068, 0.9165], ["O", 0.9385, 0.8709, 0.6246], ["O", 0.4943, 0.2905, 0.9199], ["O", 0.5031, 0.0063, 0.5777], ["O", 0.2204, 0.0756, 0.9122], ["O", 0.6247, 0.3185, 0.578], ["Ti", 0.6821, 0.6708, 0.9522], ["N", 0.4218, 0.8452, 0.7105], ["O", 0.1006, 0.9607, 0.8334], ["O", 0.9097, 0.0943, 0.8926], ["O", 0.129, 0.49, 0.6142], ["Ba", 0.5569, 0.6845, 0.7157], ["O", 0.8402, 0.6763, 0.9643], ["O", 0.9291, 0.9579, 0.7744], ["O", 0.7511, 0.221, 0.9122], ["O", 0.4449, 0.3501, 0.8489], ["Ba", 0.9969, 0.2912, 0.9334], ["Ba", 0.5671, 0.2536, 0.8117], ["O", 0.8681, 0.4365, 0.7322], ["Ba", 0.0263, 0.9301, 0.9428], ["O", 0.959, 0.452, 0.6589], ["Ba", 0.6468, 0.6813, 0.614], ["Ba", 0.377, 0.1472, 0.5936], ["Ti", 0.2457, 0.6877, 0.7009], ["O", 0.3763, 0.501, 0.6261], ["O", 0.8209, 0.1573, 0.579], ["Ti", 0.2496, 0.3859, 0.7304], ["Ti", 0.2556, 0.9515, 0.8226], ["O", 0.727, 0.9726, 0.7237], ["Ba", 0.059, 0.579, 0.8692], ["Ba", 0.49, 0.0571, 0.9284], ["N", 0.226, 0.531, 0.7199], ["Ba", 0.461, 0.9698, 0.6568], ["O", 0.0063, 0.6758, 0.7647], ["Ba", 0.9998, 0.1454, 0.6138], ["Ba", 0.9412, 0.681, 0.6626], ["O", 0.306, 0.0497, 0.7922], ["Ba", 0.6675, 0.3927, 0.8837], ["Ti", 0.8603, 0.1914, 0.8298], ["O", 0.0827, 0.2245, 0.7287], ["O", 0.5439, 0.0642, 0.7513], ["Ti", 0.9396, 0.6244, 0.7319], ["O", 0.0488, 0.2512, 0.8312], ["O", 0.4695, 0.5087, 0.5777], ["O", 0.2293, 0.7798, 0.8147], ["O", 0.9891, 0.5172, 0.5747], ["O", 0.2795, 0.1601, 0.9636], ["N", 0.9971, 0.1586, 0.9757], ["Ba", 0.9514, 0.9587, 0.7281], ["O", 0.7976, 0.2546, 0.8592], ["O", 0.2494, 0.3432, 0.9173], ["Ti", 0.1628, 0.6573, 0.9501], ["O", 0.1801, 0.32, 0.5786], ["O", 0.1644, 0.8234, 0.5774], ["O", 0.1724, 0.6271, 0.9163], ["O", 0.4282, 0.5714, 0.8138], ["Ti", 0.1375, 0.639, 0.5932], ["Ti", 0.1346, 0.4873, 0.6504], ["N", 0.8185, 0.2484, 0.7998], ["O", 0.6692, 0.0019, 0.6251], ["O", 0.5154, 0.5194, 0.9627], ["O", 0.0479, 0.9943, 0.5781], ["O", 0.4129, 0.0366, 0.8414], ["O", 0.5578, 0.155, 0.9731], ["O", 0.8918, 0.6266, 0.8789], ["O", 0.1187, 0.3218, 0.6601], ["O", 0.323, 0.671, 0.9626], ["O", 0.8416, 0.6906, 0.5791], ["Ba", 0.5924, 0.3259, 0.7345], ["O", 0.4097, 0.3989, 0.7159], ["Ti", 0.3079, 0.4938, 0.5944], ["Ba", 0.8969, 0.755, 0.8016], ["Ba", 0.7974, 0.7971, 0.874], ["O", 0.504, 0.6351, 0.8682], ["O", 0.6923, 0.5297, 0.6456], ["O", 0.169, 0.8195, 0.9624], ["Ti", 0.4561, 0.5299, 0.7806], ["Ba", 0.4896, 0.8472, 0.8442], ["Ba", 0.4277, 0.3623, 0.6602], ["O", 0.7474, 0.9966, 0.8304], ["O", 0.0953, 0.7242, 0.7109], ["O", 0.5457, 0.6943, 0.7642]]}, "definitions": "The barrier for holes is the channel's valence edge less the insulator's, and that for electrons is the insulator's conduction edge less the channel's. By our own rule, the glass's valence edge passes over one filled level for every 20 anions, which in oxides usually puts it 0.2 to 0.7 eV under the highest, and with nitrogen can put it further. Its conduction edge passes over up to as many empty levels that are spread over fewer than ten atoms.", "run_times": ["r²SCAN and HSE06 on the channel's crystal (4 atoms): 11 s on 16 vCPUs (Intel Xeon).", "melt, quench and vibrations of the glass with PET-MAD, 6 runs (98 atoms): 744 to 1,005 s each on 4 vCPUs (Intel Xeon).", "r²SCAN relaxation of the glass in the DFT code, 6 runs (98 atoms): 299 to 1,301 s each on 16 vCPUs (AMD EPYC, Intel Xeon).", "levels of the glass in the DFT code, once with HSE06 and twice with dielectric-dependent PBE0, 6 runs (98 atoms): 352 to 414 s each on 16 vCPUs (AMD EPYC).", "melt and quench of the insulator on the channel with PET-MAD, 10 runs (277 atoms): 538 to 1,816 s each on 16 vCPUs (AMD EPYC, Intel Xeon).", "r²SCAN relaxation of the stack in the DFT code, 10 runs (367 atoms): 672 to 2,663 s each on 16 vCPUs (AMD EPYC, Intel Xeon)."]}